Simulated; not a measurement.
{"formula": "CaCr3O(PO4)3", "space_group": "P2_1/m", "property": "band gap and magnetic moments under pressure", "method": {"name": "r²SCAN+U (U = 1 eV on Cr), from cells of slightly less and more volume with the shape and atoms relaxed, at 0 K", "program": "dft", "known_error": "In our tests of r²SCAN on nine mostly stiff crystals without moments, the gap's dE/d ln V was on average 1.0 eV from the measured one and its dE/dP 7 meV per GPa, though a soft crystal's error per GPa can be many times that, and those tests say nothing of a magnet's slopes."}, "notes": ["The remaining notes are on the crystal's structure and ground state.", "In our tests on oxides, the gap in r²SCAN with a U missed measured ones by 0.5 eV on average, and was about as often too wide as too narrow.", "r²SCAN+U can choose the wrong magnetic order, or give one to a crystal that really has none."], "caution": "The crystal's structure or ground state is in some doubt; see the notes after the results.", "values": {"gap_slope_with_pressure_meV_per_GPa": -11.4, "gap_slope_with_log_volume_eV": 1.23, "least_direct_gap_slope_with_log_volume_eV": 1.28, "log_moment_slope_with_log_volume": 0.09, "hydrostatic_bulk_modulus_GPa": 107}, "structure": {"cell": {"a": 7.403, "b": 6.284, "c": 10.218, "beta": 100.57}, "sites": [["Ca", "2e", 0.333, 0.25, 0.8008], ["Cr", "2a", 0, 0, 0], ["Cr", "2e", 0.3595, 0.25, 0.1991], ["Cr", "2e", 0.7713, 0.25, 0.4394], ["P", "2e", 0.2095, 0.25, 0.4829], ["P", "2e", 0.6851, 0.25, 0.1114], ["P", "2e", 0.7397, 0.25, 0.7645], ["O", "2e", 0.0125, 0.25, 0.404], ["O", "2e", 0.1201, 0.25, 0.098], ["O", "2e", 0.3439, 0.25, 0.387], ["O", "2e", 0.4878, 0.25, 0.0327], ["O", "2e", 0.6442, 0.25, 0.2556], ["O", "2e", 0.8008, 0.25, 0.6314], ["O", "2e", 0.9182, 0.25, 0.8746], ["O", "4f", 0.2097, 0.5461, 0.9069], ["O", "4f", 0.248, 0.0599, 0.5805], ["O", "4f", 0.3807, 0.5613, 0.2111]], "relaxed_in": "r²SCAN+U (U = 1 eV on Cr)", "starting_structure": "a calculated one from the Materials Project"}, "ground_state": {"method": "r²SCAN+U", "program": "dft", "energy_above_hull_meV_per_atom": 21, "band_gap_eV": 1.43, "magnetic_order": "ferrimagnetic", "kind_of_order_is_decided_in_this_method": false}, "notes_on_the_results": {"notes": ["With 2% less and more volume (steps of 0.02 in ln V), and the shape and atoms relaxed, in the same magnetic order, the pressure changes by +2.21 and −2.08 GPa, which is a bulk modulus of 107 GPa. Each 1% of volume changes a by 0.57%, b by 0.19% and c by 0.24%, and the angles too.", "The r²SCAN+U gap changes by −21 meV when squeezed and by +28 meV when stretched, so dE/d ln V is 1.23 eV and dE/dP is −11.4 meV per GPa.", "The least direct gap changes by −22 meV when squeezed and by +29 meV when stretched, so its dE/d ln V is 1.28 eV and its dE/dP is −12.0 meV per GPa.", "The integral of the spin density's size, which is 0.47 μB per atom, changes by −0.17% when squeezed and by +0.18% when stretched, so d ln m/d ln V is 0.09. The net moment doesn't change.", "The remaining notes are on the crystal's structure and ground state.", "The magnetic order is undecided, since the lowest states are too close to rank with confidence.", "The gap depends on the order: in r²SCAN+U and on the same k-points, another state, with opposed spins and no net moment, has a gap that is 0.51 eV wider."]}, "run_times": {"this_property": ["r²SCAN+U relaxation in a fixed cell, 9 runs (40 atoms, 80 k-points, spin-polarised): from 2.2 min to 8.4 min (both of those: 5 steps) on 16 vCPUs, summing to 35 min.", "r²SCAN+U single point with band energies, 3 runs (40 atoms, 80 k-points, spin-polarised): from 2.0 min (bands at 38 k-points) to 2.3 min (bands at 36 k-points) on 16 vCPUs (Intel Xeon), summing to 6.4 min.", "Together these used 11 vCPU-hours."]}}